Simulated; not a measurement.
{"formula": "GdIr2", "space_group": "Fd-3m", "property": "relaxed structure and ground state", "method": {"name": "PBE", "program": "dft", "in_general": "The crystal is relaxed with density functional theory in a plane-wave PAW code, using PBE, a GGA functional, with spin. DFT starts from a learned potential's guess (PET-MAD or PET-OMat) where that lies near the starting structure, and from the starting structure too where the guess goes far. A few collinear magnetic orders are tried wherever a moment survives, and the relaxation keeps the starting symmetry unless such an order lowers it. All this is at 0 K, for perfectly ordered crystals, without zero-point energy, spin–orbit coupling, a Hubbard U or long-range dispersion forces."}, "values": {"volume_Å3_per_atom": 18.35, "density_g_per_cm3": 16.34, "formation_energy_eV_per_atom": -0.778, "band_gap_eV": 0.0, "magnetic_order": "ferromagnetic", "net_spin_moment_μB_per_formula_unit": 7.02, "largest_atomic_spin_moment_μB": 6.99}, "structure": {"origin_choice": 2, "cell": {"a": 7.608}, "sites": [["Gd", "8a", 0.125, 0.125, 0.125], ["Ir", "16d", 0.5, 0.5, 0.5]], "relaxed_in": "PBE", "starting_structure": "a measured one from the Crystallography Open Database", "before_relaxation": {"space_group": "Fd-3m", "origin_choice": 2, "cell": {"a": 7.55}, "sites": [["Gd", "8a", 0.125, 0.125, 0.125], ["Ir", "16d", 0.5, 0.5, 0.5]]}}, "measured": ["Measured at an unlisted temperature: a = 7.550 Å (Compton and Matthias, Acta Crystallographica 12, 651, 1959; COD 2310173). The relaxed volume is 2.3% larger."], "notes_on_the_results": {"notes": ["Relaxed GdIr₂: space group Fd-3m, 6 atoms in the primitive cell, 18.35 Å³ per atom, 16.34 g/cm³", "Neighbours: Gd has 12 Ir at 3.15 Å and 4 Gd at 3.29 Å. Ir has 6 Ir at 2.69 Å and 6 Gd at 3.15 Å [icosahedron].", "Formation energy: −0.778 eV per atom, from hcp Gd (space group P6_3/mmc, antiferromagnetic in PBE, unlike the real metal) and fcc Ir (space group Fm-3m).", "Magnetism: ferromagnetic, with a net moment of 7.02 μB per formula unit (μ₀M = 1.485 T). The moments within atomic spheres, whose radii are about 0.4 of each atom's shortest bond and so grow with it, are Gd 6.99, Ir −0.04 μB.", "This is the lowest state found from five collinear starts. On the structure relaxed from parallel spins, rougher runs with fewer k-points give the states these energies in meV per Gd, by the share of Gd–Gd pairs that are opposed: parallel, 0; 3/4 at 3.29 Å, +5.9; 1/4 at 3.29 Å, +7.5; half at 3.29 Å, +8.3; all at 3.29 Å, +9.1. With the full k-points, and relaxed only where that promised a gain, the best other state lies 6.6 meV per Gd higher.", "Band gap (PBE): none, so it is a metal. The density of states at the Fermi level, averaged over about 0.1 eV, is 0.50 per eV per atom. Its spin polarisation is 10%, in favour of the majority spin."]}, "run_times": {"this_calculation": ["PBE single point, 10 runs (spin-polarised): from 7 s (6 atoms, 5×5×5 k-mesh) to 53 s (12 atoms, 216 k-points, light settings) on 4 vCPUs (AMD EPYC), summing to 3.7 min.", "PBE single point (12 atoms, 512 k-points, spin-polarised): 55 s on 16 vCPUs (Intel Xeon).", "PBE relaxation (6 atoms, 7×7×7 k-mesh, spin-polarised, 4 steps): 13 s on 4 vCPUs (AMD EPYC).", "PBE single point with band energies (6 atoms, 1,024 k-points, bands at 72 k-points, spin-polarised): 17 s on 4 vCPUs (AMD EPYC).", "Together these used 31 vCPU-minutes."]}}